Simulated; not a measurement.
{"formula": "Na4IrO4", "space_group": "I4/m", "property": "effective masses", "method": {"name": "r²SCAN without spin–orbit coupling or phonons, as the bare bands' conductivity masses, averaged over each edge's carriers at 300 K", "program": "The DFT code and BoltzTraP2 26.3.1", "known_error": "We have no test on magnets or on bands as narrow as its electrons' and holes', whose masses depend strongly on the functional, and whose real carriers often hop as small polarons."}, "notes": ["A carrier's mass is the harmonic mean over directions.", "The distance to the next band is the least at one k-point, among the states within 0.1 eV of the edge.", "Spin–orbit coupling on its heavy atoms can change the masses markedly.", "The moments are held in their order, which a real crystal may have lost at 300 K. Another order, even of nearly the same energy, can halve or double a heavy mass.", "The remaining notes are on the crystal's structure and ground state.", "With spin–orbit coupling a gap in r²SCAN is usually too narrow, so it needn't be nearer the real one than the gap without.", "The magnetic orders were compared without spin–orbit coupling, which is strong on Ir, and can change which is lowest.", "r²SCAN can choose the wrong magnetic order, or give one to a crystal that really has none."], "caution": "Some of these results are doubtful; see the notes after them.", "structure": {"cell": {"a": 7.105, "c": 4.703}, "sites": [["Na", "8h", 0.1966, 0.4085, 0], ["Ir", "2a", 0, 0, 0], ["O", "8h", 0.0846, 0.7441, 0]], "relaxed_in": "r²SCAN", "starting_structure": "a calculated one from the Materials Project"}, "values": {"electron_mass_mₑ": 13, "electron_masses_by_direction_mₑ": {"in the ab plane": 15, "along c": 12}, "electron_density_of_states_mass_mₑ": 15, "effective_density_of_conduction_states_at_300_K_per_cm3": 1.4e+21, "distance_to_the_next_conduction_band_of_its_spin_eV": 0.0, "hole_mass_mₑ": 6.7, "hole_masses_by_direction_mₑ": {"in the ab plane": 4.7, "along c": 41}, "hole_density_of_states_mass_mₑ": 5.8, "effective_density_of_valence_states_at_300_K_per_cm3": 3.5e+20, "distance_to_the_next_valence_band_of_its_spin_eV": 0.5}, "ground_state": {"method": "r²SCAN", "program": "dft", "energy_above_hull_meV_per_atom": 0, "magnetic_order": "antiferromagnetic"}, "notes_on_the_results": {"notes": ["The gap of these bands, 1.06 eV, is well under HSE06's, 2.39, so their edges may be other states than the real ones, or have other shapes.", "The magnetic cell is twice as large as the crystal's primitive cell. That folds the bands, so the next band can be the same one, brought from another wavevector.", "The remaining notes are on the crystal's structure and ground state.", "Learned potentials relaxed some other structures of this formula and put them higher, and DFT didn't calculate them, so one may still be lower.", "Without a U, the gap in r²SCAN of a compound with moments on an open d shell can be several times too narrow."]}, "run_times": {"this_property": ["r²SCAN single point with band energies, 4 runs (18 atoms, 160 k-points, spin-polarised): from 12 s (bands at 36 k-points) to 26 s (bands at 320 k-points) on 16 vCPUs (AMD EPYC), summing to 81 s.", "BoltzTraP2, band interpolation and Boltzmann transport (18 atoms, 8 bands, 146 irreducible k-points): 4 s on 4 vCPUs (AMD EPYC).", "Together these used 22 vCPU-minutes."]}}